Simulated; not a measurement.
{"formula": "Zn3BeTe4", "space_group": "I-42m", "property": "point defect", "of": {"defect": "N on Te's site"}, "method": {"name": "HSE06 supercell at one k-point, with the atoms held where r²SCAN+rVV10 left them after a search in PBEsol, and corrected for its size", "program": "VASP 6.6.1, with our DFT code for the band gap and the permittivities, and pydefect 0.10.1 for the correction"}, "notes": ["Charges from +1 to −1 were calculated, in a supercell of 48 atoms whose images lie 11.2 Å apart. There, at one mean-value k-point, away from Γ, VASP relaxed nine defect structures with PBEsol, and then, with r²SCAN+rVV10, the best at each charge that the defect held. A relaxation stops, often at its first step in the second functional, once it is predicted to gain under 4 meV more in the first or 8 meV in the second, and that gain is counted. One that runs out of steps may have up to 50 meV left. The size correction (after Kumagai and Oba) uses a static permittivity of 9.8 to 9.9 by axis.", "Only the nearest neighbours are listed, so longer bonds may be left out.", "The remaining notes are on the crystal's structure and ground state.", "The gap in r²SCAN+rVV10 is typically 20 to 30% too narrow, by our tests.", "With spin–orbit coupling a gap in r²SCAN+rVV10 is usually too narrow, so it needn't be nearer the real one than the gap without."], "caution": "Some of these results are doubtful; see the notes after them.", "values": {"host_band_gap_eV": 2.78, "stable_charges": [0, -1], "transition_levels": [{"charges": "0/-1", "above_valence_band_eV": 0.07, "below_conduction_band_eV": 2.71, "kind": "shallow acceptor"}]}, "structure": {"cell": {"a": 5.972, "c": 11.918}, "sites": [["Zn", "2a", 0, 0, 0], ["Zn", "4d", 0, 0.5, 0.25], ["Be", "2b", 0, 0, 0.5], ["Te", "8i", 0.2368, 0.2368, 0.3802]], "relaxed_in": "r²SCAN+rVV10", "starting_structure": "a calculated one from the Alexandria database"}, "ground_state": {"method": "r²SCAN+rVV10", "program": "our DFT code", "energy_above_hull_meV_per_atom": 6, "magnetic_order": "none"}, "notes_on_the_results": {"notes": ["VASP then ran HSE06 on two of the defect's structures and on the perfect cell, with the atoms held. Those are the states that were stable in r²SCAN or might become so, and the hybrid hasn't tested any other charge. The valence-band top is the perfect cell's highest level, moved by r²SCAN's step from its k-point to the true top, and the gap of 2.8 eV is HSE06's by our DFT code. These values leave out spin–orbit coupling, which narrows the ground state's gap by 0.27 eV.", "As the Fermi level rises through the gap, the defect's charge goes from 0 to −1. (0/−1) is shallow: no deeper state of its hole was found, and a hydrogen-like model with a calculated band mass of 0.48 free-electron masses binds it by roughly 0.068 eV. No positive state was found to be stable in the gap.", "Counting from the valence-band top, the study from r²SCAN+rVV10's energies, in the same gap, has (0/−1) shallow, about 0.068 eV from the valence-band top by a hydrogen-like model.", "At a charge of −1, it has 1 Be at 1.65 Å and 3 Zn at 2.01 Å, where Te had 1 Be at 2.46 Å and 3 Zn at 2.63 Å, and one Be atom has moved 0.8 Å towards the defect's site.", "In HSE06 some of the charge is in a band at a charge of 0, so that state is left out.", "These further numbers aren't settled. A state at a charge of 0 isn't counted, since some of the charge is in a band. If it is counted, then by HSE06's own states, at 0 and −1, (0/−1) lies 0.15 eV above the valence-band top. The energy of so spread a hole depends on the cell. At its one k-point, the perfect crystal's highest filled level lies 0.14 eV below the valence-band top, and the hole gains up to 0.10 eV by exchange with itself.", "A shallow level's depth isn't the hybrid's own, since the model takes its mass and permittivity from the study in r²SCAN. HSE06 often makes so wide a gap too narrow, by a few tenths of an eV or, in the widest, by over 2 eV, so levels may lie further from one edge or both than is given, and one just inside the true gap may be missed."], "on_the_method": {"known_error": "Only two deep acceptors' levels were checked, which were 0.06 and 0.13 eV deeper than measured."}}, "run_times": {"this_property": ["Our DFT code, r²SCAN single point, 2 runs (8 atoms): 8 s (200 k-points) and 13 s (75 k-points) on 4 vCPUs.", "Our DFT code, r²SCAN single point with band energies, 2 runs (8 atoms, 75 k-points): 8 s (bands at 25 k-points) and 21 s (bands at 49 k-points) on 4 vCPUs.", "Our DFT code, HSE06 single point with band energies (8 atoms, 75 k-points, bands at 4 k-points): 79 s on 16 vCPUs (AMD EPYC).", "Our DFT code, r²SCAN single point with band energies (8 atoms, 5×5×5 k-mesh, bands at 4 k-points): 10 s on 4 vCPUs (AMD EPYC).", "Our DFT code, r²SCAN DFPT Γ-point phonons, permittivity and Born charges with their ground state (8 atoms, 75 k-points, 7×7×7 k-mesh for the density and further k-points of its own for the field's response): 51 s on 16 vCPUs (AMD EPYC).", "pydefect, finite-size charge corrections, 9 runs: 2 to 3 s each on 4 vCPUs (AMD EPYC), summing to 19 s.", "Its runs, timed or not, include those on the perfect crystal, and the semilocal search for the defect's structures."]}}